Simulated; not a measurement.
{"formula": "La2SF4", "space_group": "R-3m", "property": "phonon spectrum", "method": {"name": "harmonic phonons by finite displacements in r²SCAN", "program": "The DFT code for the forces and phonopy 4.13 for the interpolation, with our own scripts for the force constants and sums", "known_error": "In our tests of r²SCAN on insulators without moments, the highest optical frequency at Γ, without any longitudinal shift, was typically 1.3% from the measured one (91 crystals) and the entropy at 298 K 1.2% (62), with nine in ten within about 6 and 4%, but one soft polar mode was 30% too low."}, "notes": ["The force constants are from frozen waves at 8 distinct wavevectors, on a superlattice that is at least 16 Å across.", "The LO–TO splitting is from Born charges and ε∞ found by perturbation theory with r²SCAN.", "The optical frequencies at Γ are without the shift of the longitudinal modes.", "The sums over the modes are given whether or not the crystal survives to each temperature, and leave out anharmonicity and thermal expansion.", "An instability between the calculated wavevectors could be missed, as could a weak one to a uniform strain.", "The Debye temperature is that of a Debye spectrum with the same mean frequency, and can lie far from the usual one, which rests on the sound waves.", "The dispersion's lines are in the reciprocal axes of the conventional cell, and run from Γ up to the wave that doubles the primitive cell. A point with * is interpolated, which is least sure for the lowest branches, and can make a real mode imaginary. At ζ = 0 the longitudinal modes have their shift for that direction.", "Wavevectors q are in the reciprocal axes of the conventional cell.", "The remaining notes are on the crystal's structure and ground state.", "The gap of a halide in r²SCAN is typically 25 to 35% too narrow, by our tests."], "values": {"has_imaginary_modes": false, "highest_frequency_cm-1": 430, "optical_frequencies_at_gamma_cm-1": [78, 78, 143, 146, 159, 159, 181, 181, 230, 243, 248, 248, 307, 350, 360, 360, 365, 365], "highest_longitudinal_frequency_at_gamma_cm-1": 429, "frequencies_at_zone_boundary_cm-1": {"q = (0, 0, 3/2)": [50, 50, 54, 54, 97, 119, 159, 159, 181, 181, 198, 228, 249, 249, 286, 320, 360, 360, 364, 364, 430], "q = (0, 1/2, 1)": [77, 86, 87, 90, 109, 150, 164, 169, 188, 190, 193, 214, 247, 255, 267, 305, 324, 349, 364, 394, 413], "q = (1/2, 0, 1/2)": [82, 84, 91, 106, 107, 142, 162, 165, 173, 200, 207, 221, 235, 253, 269, 303, 320, 349, 364, 396, 410]}, "dispersion_cm-1": {"(ζ, 0, 0)": {"ζ = 0": [0, 0, 0, 78, 78, 143, 146, 159, 165, 181, 230, 243, 248, 248, 293, 307, 350, 360, 365, 365, 428], "ζ = 3/8*": [71, 81, 85, 99, 124, 155, 158, 163, 173, 183, 203, 217, 245, 252, 272, 304, 321, 351, 364, 402, 408], "ζ = 3/4": [63, 76, 80, 112, 115, 131, 147, 163, 167, 175, 208, 227, 243, 251, 285, 310, 320, 354, 365, 390, 423], "ζ = 9/8*": [49, 62, 66, 85, 87, 130, 154, 160, 160, 179, 202, 237, 247, 250, 298, 307, 342, 358, 365, 380, 426], "ζ = 3/2": [77, 86, 87, 90, 109, 150, 164, 169, 188, 190, 193, 214, 247, 255, 267, 305, 324, 349, 364, 394, 413]}, "(ζ, ζ, 0)": {"ζ = 0": [0, 0, 0, 78, 78, 143, 146, 159, 165, 181, 230, 243, 248, 248, 293, 307, 350, 360, 365, 365, 428], "ζ = 1/6*": [60, 74, 97, 120, 124, 133, 135, 156, 168, 194, 214, 217, 232, 246, 293, 302, 321, 357, 360, 400, 413], "ζ = 1/4": [79, 92, 110, 111, 119, 134, 150, 166, 180, 195, 207, 218, 225, 245, 283, 292, 320, 353, 354, 407, 409], "ζ = 1/3*": [72, 90, 94, 120, 126, 143, 157, 170, 187, 197, 205, 214, 219, 242, 283, 284, 325, 348, 352, 409, 410], "ζ = 1/2": [77, 86, 87, 90, 109, 150, 164, 169, 188, 190, 193, 214, 247, 255, 267, 305, 324, 349, 364, 394, 413]}, "(0, 0, ζ)": {"ζ = 0": [0, 0, 0, 78, 78, 146, 159, 159, 181, 181, 191, 243, 248, 248, 300, 307, 360, 360, 365, 365, 429], "ζ = 3/8*": [14, 14, 30, 76, 76, 144, 159, 159, 181, 181, 192, 241, 248, 248, 296, 311, 360, 360, 365, 365, 429], "ζ = 3/4*": [28, 28, 58, 70, 70, 138, 159, 159, 181, 181, 194, 236, 249, 249, 291, 316, 360, 360, 365, 365, 429], "ζ = 9/8*": [40, 40, 62, 62, 83, 128, 159, 159, 181, 181, 197, 231, 249, 249, 287, 319, 360, 360, 365, 365, 429], "ζ = 3/2": [50, 50, 54, 54, 97, 119, 159, 159, 181, 181, 198, 228, 249, 249, 286, 320, 360, 360, 364, 364, 430]}}, "density_of_states": {"bin_width_cm-1": 25, "percent_of_modes": [0, 1, 4, 11, 8, 7, 10, 7, 8, 9, 2, 5, 8, 1, 9, 3, 6, 0]}, "mean_frequency_cm-1": 220, "mean_frequency_by_element_cm-1": {"La": 131, "S": 200, "F": 269}, "debye_temperature_of_the_mean_frequency_K": 422, "widest_gap_cm-1": 12, "branch_groups": [{"branches": 14, "range_cm-1": [0, 255], "kinetic_energy_percent": {"La": 41, "F": 40, "S": 19}}, {"branches": 7, "range_cm-1": [267, 430], "kinetic_energy_percent": {"F": 92}}], "zero_point_energy_meV_per_atom": 40.9, "vibrational_free_energy_meV_per_atom": {"50 K": 41, "100 K": 38, "200 K": 23, "298 K": -1, "600 K": -118, "1000 K": -331}, "vibrational_entropy_J_per_K_mol_atoms": {"50 K": 2.3, "100 K": 8.2, "200 K": 19.7, "298 K": 28.1, "600 K": 44.6, "1000 K": 57.1}, "isochoric_heat_capacity_J_per_K_mol_atoms": {"50 K": 5.1, "100 K": 12.5, "200 K": 19.9, "298 K": 22.4, "600 K": 24.3, "1000 K": 24.7}, "isochoric_specific_heat_at_298_K_J_per_g_K": 0.406, "mean_on_site_force_constant_N_per_m": {"La": 175, "S": 84, "F": 92}, "rms_displacement_along_one_axis_at_298_K_Å": {"La": 0.076, "S": 0.095, "F": 0.108}, "rms_displacement_along_one_axis_at_0_K_Å": {"La": 0.034, "S": 0.054, "F": 0.064}, "rms_displacement_by_axis_at_298_K_Å": {"La": {"c": 0.08, "perpendicular to c": 0.074}, "S": {"c": 0.082, "perpendicular to c": 0.101}, "F": {"c": 0.125, "perpendicular to c": 0.099}}}, "structure": {"cell": {"a": 4.16, "c": 22.676}, "sites": [["La", "6c", 0, 0, 0.2455], ["S", "3a", 0, 0, 0], ["F", "6c", 0, 0, 0.1386], ["F", "6c", 0, 0, 0.429]], "relaxed_in": "r²SCAN", "starting_structure": "a calculated one, made by putting other elements into a structure from the Materials Project or the Crystallography Open Database and relaxing it with the learned potential PET-OMat"}, "ground_state": {"method": "r²SCAN", "program": "dft", "energy_above_hull_meV_per_atom": 0, "magnetic_order": "none"}, "notes_on_the_results": {"notes": ["The zone's boundary is listed only where a wave doubles the cell. The softest mode there has 79% of its kinetic energy on La and 21% on F, and moves the atoms mostly perpendicular to c."]}, "run_times": {"this_property": ["r²SCAN single point, 29 runs: from 8 s (7 atoms, 128 k-points) to 34 s (14 atoms, 64 k-points) on 4 vCPUs (AMD EPYC), summing to 10 min.", "r²SCAN single point, 26 runs (28 atoms, 32 k-points): 14 to 21 s each on 16 vCPUs (AMD EPYC), summing to 7.5 min.", "r²SCAN DFPT permittivity and Born charges with their ground state (7 atoms, 100 k-points, further k-points of its own for the field's response): 15 s on 4 vCPUs (AMD EPYC).", "phonopy, phonon spectrum and thermal properties from given force constants (7 atoms): 2 s on 4 vCPUs (Intel Xeon).", "phonopy, phonon density of states from given force constants (7 atoms): 2 s on 4 vCPUs (Intel Xeon).", "phonopy, phonon dispersion from given force constants (7 atoms): 2 s on 4 vCPUs (Intel Xeon).", "Together these used 2.7 vCPU-hours."]}}